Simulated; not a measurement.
{"formula": "CuMg2TeO6", "space_group": "P1", "property": "infrared spectrum", "method": {"name": "r²SCAN, from the harmonic vibrations at Γ and the Born charges, with those charges from Berry phases, and with the electronic permittivity in HSE06", "program": "dft", "known_error": "In our tests of r²SCAN on 200 measured infrared and Raman lines of 41 crystals, half of the frequencies were within 1.6% and nine in ten within 7%, soft ones worst, but no intensity was compared with a measurement; none of those tests was on a magnet."}, "notes": ["In our tests HSE06's electronic permittivity was 5% below the measured one in MnO, and 7 to 25% below PBEsol+U's in four oxides.", "By symmetry, the optical modes are 27A, seen in both Raman and infrared spectra.", "Only a few kinds of bond are examined in naming a mode's motion, so it may also stretch others.", "The lines are at their harmonic, transverse frequencies. Stability away from Γ wasn't calculated. Intensities are areas, averaged over directions and for a mole of the formula as it's written. A relative one has the largest as 100. Only the main shares of the kinetic energy are given.", "The values leave out spin–orbit coupling.", "The remaining notes are on the crystal's structure and ground state.", "r²SCAN can choose the wrong magnetic order, or give one to a crystal that really has none."], "caution": "The crystal's structure or ground state is in some doubt; see the notes after the results.", "structure": {"cell": {"a": 5.014, "b": 5.212, "c": 5.339, "alpha": 63.74, "beta": 89.63, "gamma": 62.1}, "sites": [["Cu", "1a", 0, 0, 0], ["Mg", "1a", 0.2101, 0.5729, 0.6203], ["Mg", "1a", 0.7401, 0.5412, 0.1491], ["Te", "1a", 0.5146, 0.9749, 0.5315], ["O", "1a", 0.1403, 0.0778, 0.3088], ["O", "1a", 0.2893, 0.1016, 0.7955], ["O", "1a", 0.4429, 0.4131, 0.3395], ["O", "1a", 0.5893, 0.534, 0.7872], ["O", "1a", 0.7903, 0.8087, 0.3119], ["O", "1a", 0.8978, 0.8008, 0.8086]], "relaxed_in": "r²SCAN", "starting_structure": "a calculated one from the Alexandria database"}, "values": {"infrared_active_lines": 27, "strongest_line_cm-1": 516, "its_intensity_km_per_mol": 1139, "total_intensity_km_per_mol": 6398, "highest_polar_longitudinal_frequency_cm-1": 775, "lines": [{"frequency_cm-1": 143, "symmetry": "A", "relative_intensity": 5, "raman_active": true, "kinetic_energy": "Cu 67%"}, {"frequency_cm-1": 169, "symmetry": "A", "relative_intensity": 12, "raman_active": true, "kinetic_energy": "O 43%, Mg 32%, Cu 18%"}, {"frequency_cm-1": 217, "symmetry": "A", "relative_intensity": 10, "raman_active": true, "kinetic_energy": "Cu 52%, O 26%"}, {"frequency_cm-1": 232, "symmetry": "A", "relative_intensity": 17, "raman_active": true, "kinetic_energy": "Cu 50%, O 35%"}, {"frequency_cm-1": 242, "symmetry": "A", "relative_intensity": 2, "raman_active": true, "kinetic_energy": "O 31%, Mg 27%, Cu 27%"}, {"frequency_cm-1": 268, "symmetry": "A", "relative_intensity": 2, "raman_active": true, "kinetic_energy": "O 46%, Mg 42%"}, {"frequency_cm-1": 297, "symmetry": "A", "relative_intensity": 6, "raman_active": true, "kinetic_energy": "O 43%, Mg 39%, Te 18%"}, {"frequency_cm-1": 307, "symmetry": "A", "relative_intensity": 0, "raman_active": true, "kinetic_energy": "O 65%, Mg 26%"}, {"frequency_cm-1": 314, "symmetry": "A", "relative_intensity": 24, "raman_active": true, "kinetic_energy": "Mg 53%, O 39%"}, {"frequency_cm-1": 319, "symmetry": "A", "relative_intensity": 20, "raman_active": true, "kinetic_energy": "O 46%, Mg 42%"}, {"frequency_cm-1": 341, "symmetry": "A", "relative_intensity": 16, "raman_active": true, "kinetic_energy": "O 72%, Mg 25%"}, {"frequency_cm-1": 369, "symmetry": "A", "relative_intensity": 17, "raman_active": true, "kinetic_energy": "O 52%, Mg 33%"}, {"frequency_cm-1": 387, "symmetry": "A", "relative_intensity": 2, "raman_active": true, "kinetic_energy": "Mg 48%, O 30%, Te 16%"}, {"frequency_cm-1": 404, "symmetry": "A", "relative_intensity": 3, "raman_active": true, "kinetic_energy": "Mg 54%, O 27%, Te 16%"}, {"frequency_cm-1": 421, "symmetry": "A", "relative_intensity": 2, "raman_active": true, "kinetic_energy": "O 86%"}, {"frequency_cm-1": 430, "symmetry": "A", "relative_intensity": 21, "raman_active": true, "kinetic_energy": "O 69%, Mg 22%"}, {"frequency_cm-1": 449, "symmetry": "A", "relative_intensity": 65, "raman_active": true, "kinetic_energy": "O 77%, Mg 18%"}, {"frequency_cm-1": 463, "symmetry": "A", "relative_intensity": 45, "raman_active": true, "kinetic_energy": "O 84%"}, {"frequency_cm-1": 506, "symmetry": "A", "relative_intensity": 46, "raman_active": true, "kinetic_energy": "O 89%"}, {"frequency_cm-1": 516, "symmetry": "A", "relative_intensity": 100, "raman_active": true, "kinetic_energy": "O 79%"}, {"frequency_cm-1": 533, "symmetry": "A", "relative_intensity": 33, "raman_active": true, "kinetic_energy": "O 88%"}, {"frequency_cm-1": 559, "symmetry": "A", "relative_intensity": 3, "raman_active": true, "kinetic_energy": "O 98%", "motion": "stretches Te–O"}, {"frequency_cm-1": 604, "symmetry": "A", "relative_intensity": 9, "raman_active": true, "kinetic_energy": "O 99%", "motion": "stretches Te–O"}, {"frequency_cm-1": 624, "symmetry": "A", "relative_intensity": 36, "raman_active": true, "kinetic_energy": "O 96%", "motion": "stretches Te–O"}, {"frequency_cm-1": 649, "symmetry": "A", "relative_intensity": 33, "raman_active": true, "kinetic_energy": "O 94%", "motion": "stretches Te–O"}, {"frequency_cm-1": 676, "symmetry": "A", "relative_intensity": 19, "raman_active": true, "kinetic_energy": "O 94%", "motion": "stretches Te–O"}, {"frequency_cm-1": 714, "symmetry": "A", "relative_intensity": 12, "raman_active": true, "kinetic_energy": "O 97%", "motion": "stretches Te–O"}]}, "ground_state": {"method": "r²SCAN", "program": "dft", "energy_above_hull_meV_per_atom": 46, "magnetic_order": "antiferromagnetic"}, "notes_on_the_results": {"notes": ["The Born charges, as means over directions and each element's atoms, are 2.20 for Cu, 2.10 for Mg, 5.20 for Te and −1.93 for O. A line's dipole needn't follow from the mean Born charges, since their principal values run from 1.73 to 2.53 for Cu and from −2.95 to −1.33 for O.", "The remaining notes are on the crystal's structure and ground state.", "Without a U, the gap in r²SCAN of a compound with moments on an open d shell can be several times too narrow."]}, "run_times": {"this_property": ["r²SCAN finite-difference Γ-point phonons with their ground state (20 atoms, 108 k-points, spin-polarised): 44 min on 16 vCPUs (Intel Xeon).", "r²SCAN single point with Berry-phase polarisation, 61 runs (20 atoms, 280 k-points, spin-polarised): 38 s to 2.7 min each on 16 vCPUs, summing to 85 min.", "HSE06 single point (20 atoms, 40 k-points, spin-polarised): 1.9 min on 16 vCPUs (Intel Xeon).", "HSE06 DFPT permittivity and Born charges with their ground state (20 atoms, 40 k-points, further k-points of its own for the field's response, spin-polarised): 9.0 min on 32 vCPUs (Intel Xeon).", "Together these used 40 vCPU-hours."]}}